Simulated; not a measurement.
{"material": "amorphous SiO₂/largely crystalline HfO₂ with an oxide layer of 75% Ac and 25% Ce", "family": "dipole layers between amorphous silica and largely crystalline hafnia", "design": {"dopant": "Ac", "codopant": "Ce", "share": 25}, "added_cations_1e14_per_cm2": {"Ac": 5.44, "Ce": 1.81}, "method": "Learned potentials made this structure. NEP89 quenched the two films, and PET-MAD relaxed them, and then, with every mass set to 25 u, melted the middle of the stack at 5000 K, held it at 3200 K for 4.5 ps, cooled it to 1400 K in 9 ps and then to 100 K, and relaxed it. r²SCAN at 500 eV (PAW, Γ point, dipole correction) then relaxed it for up to 12 steps, towards 0.12 eV/Å. Atoms tagged 0 stayed where the potentials put them, and those tagged 2 moved as one body. The undoped stacks' and crystalline oxides' values were calculated beforehand in the DFT code, with the same PAW files. A threshold shift is the vacuum step of a blank, which is the same stack with a layer of HfO₂, less this stack's.", "check_against_measurements": "This method missed its check: for six elements, differences between mean shifts were 0.32 V off, where 0.25 was allowed and predicting no change gives 0.44. That supports a large change's direction, and not its size. The other quantities are unchecked. No measured shift was compared for Ac. No measured shift was compared for Ce.", "limits": "There is no silicon channel, gate metal or fixed charge, and the layer was put at the interface by hand. The potentials have no explicit long-range electrostatics. PET-MAD's energies favour large dipoles more than r²SCAN's do, so it probably exaggerates differences between layers. The slab's free faces can set its gap. The melt's height is fixed by an assumed volume for each oxide, which the added thickness mostly repeats.", "note": "This is one small glass. Its step scatters from glass to glass by 0.6 to 1.2 V, depending on the layer, so only the mean of many is a prediction. A state's shares are as the DFT code divides it among the atoms, and another division would give other shares.", "zero_of_the_shifts": "The blank only adds HfO₂ to HfO₂, which should shift nothing, yet its vacuum step lies 0.26 ± 0.05 V from that of the stack with no layer, for an unknown cause. So the zero of these shifts is unsure by about that much, and those from the blank were mostly more negative than the measured ones.", "threshold_shift_of_all_cells_V": {"mean": -0.518, "standard_error": 0.067, "cells": 126, "mean_from_the_stack_with_no_layer": -0.249}, "r2SCAN": {"vacuum_step_hafnia_less_silica_eV": -1.167, "slab_gap_eV": 2.225, "highest_filled_state_shares": {"Si": 0.01, "O": 0.93, "Hf": 0.02, "Ac": 0.01, "Ce": 0.03}, "lowest_empty_state_shares": {"Si": 0.0, "O": 0.03, "Hf": 0.0, "Ac": 0.0, "Ce": 0.96}, "threshold_shift_V": -0.766, "largest_force_left_eV_per_angstrom": 0.234, "dopants": {"Ac": {"effective_coordination_number": 6.04, "oxygen_bond_angstrom": 2.544, "share_of_its_oxygens_on_Si": 0.48, "share_of_its_oxygens_on_Hf": 0.55}, "Ce": {"effective_coordination_number": 5.15, "oxygen_bond_angstrom": 2.222, "share_of_its_oxygens_on_Si": 0.5, "share_of_its_oxygens_on_Hf": 0.33}}, "Si_O_Si_bridges": 41, "oxygens_on_one_Si": 14, "O_O_bonds": 0}, "structure_from_the_learned_potentials": {"cell_angstrom": [10.5, 10.5, 30.0], "elements": "Si O O O O Si Si O O O Si O Si O O Si Si O Si Si O O O O O O O Si O O Si O O O O O O O Si O Si Si O O Si O Si O O O O Si O O O O Si O O O Si O O Si O O Si O O Si Si Si O Hf Hf O O O O O O O O Hf O Hf O O O O O Hf O Hf O Hf O O O O O Hf Hf O O Hf Hf O O O O O Hf Hf O O O O Hf Hf O O O O Hf Hf O O O O Hf Hf O O Hf Hf O Hf Hf O O O Hf O Ac O O O O O O O Ac O O Ce Ac Ac O O Ac O Ac Ce O", "tags": "000001011011011100101010101100101100001101100101011011011110000110100100221222121111112221212121122121112212111222111122122112111222222112212211111111111111111111111", "positions_angstrom": [[2.89, 8.423, 5.921], [7.888, 6.806, 6.269], [8.286, 2.009, 7.247], [9.665, 8.575, 5.773], [4.387, 8.602, 5.345], [5.198, 0.718, 15.0], [6.776, 9.222, 8.802], [4.179, 3.249, 10.032], [10.472, 3.953, 13.098], [8.072, 8.752, 7.938], [7.834, 0.119, 13.913], [9.951, 7.463, 10.217], [1.938, 3.24, 6.988], [7.343, 10.452, 9.694], [4.799, 6.54, 14.746], [9.25, 5.986, 10.02], [1.843, 8.073, 8.462], [3.144, 2.26, 6.508], [7.005, 6.073, 12.244], [1.388, 6.0, 6.463], [6.285, 2.034, 10.696], [4.971, 0.527, 5.756], [0.315, 10.041, 10.842], [1.742, 9.541, 5.564], [10.211, 4.79, 10.545], [8.966, 5.626, 8.457], [7.898, 5.957, 10.884], [4.399, 6.09, 16.288], [0.643, 9.047, 7.921], [0.4, 2.81, 6.684], [0.464, 1.031, 10.202], [2.182, 4.626, 6.225], [3.943, 8.307, 12.138], [4.759, 1.607, 13.691], [7.006, 9.18, 5.51], [5.868, 2.868, 6.2], [1.496, 6.551, 7.994], [10.315, 5.756, 6.165], [0.599, 8.378, 10.922], [5.955, 8.274, 9.905], [8.16, 8.385, 6.344], [6.763, 0.542, 11.089], [7.82, 0.38, 12.289], [10.125, 0.452, 6.293], [8.85, 5.644, 6.834], [2.113, 1.393, 10.183], [0.329, 9.528, 6.383], [1.981, 8.257, 10.027], [4.987, 1.571, 8.259], [10.383, 2.148, 11.243], [0.979, 7.916, 12.375], [9.874, 1.693, 7.265], [8.801, 9.385, 14.36], [5.453, 10.173, 11.544], [2.157, 7.042, 5.485], [6.508, 7.705, 12.354], [5.389, 8.493, 11.453], [1.964, 3.731, 11.267], [7.771, 5.932, 13.652], [5.635, 9.435, 7.675], [4.702, 1.822, 6.667], [6.578, 3.609, 8.561], [3.113, 8.473, 7.538], [0.331, 3.732, 11.58], [5.682, 1.514, 16.276], [1.97, 3.516, 8.573], [2.591, 2.994, 9.966], [10.328, 1.296, 8.75], [8.047, 4.34, 6.37], [5.547, 2.64, 9.382], [7.188, 3.207, 7.092], [5.518, 9.542, 6.062], [3.515, 2.129, 22.827], [0.014, 0.659, 24.22], [1.794, 8.142, 18.837], [7.01, 2.129, 22.831], [5.259, 4.616, 24.597], [5.265, 7.058, 24.648], [5.242, 8.677, 20.994], [5.266, 9.866, 24.593], [0.356, 6.638, 18.494], [3.866, 10.296, 15.239], [8.816, 8.677, 20.986], [3.784, 10.192, 20.514], [1.7, 3.576, 21.029], [10.451, 4.985, 20.521], [0.011, 4.657, 22.64], [0.009, 7.38, 22.835], [0.019, 9.908, 22.636], [5.605, 0.536, 19.87], [1.767, 9.863, 24.591], [5.131, 7.584, 19.093], [3.512, 4.658, 22.641], [3.336, 5.176, 20.558], [0.012, 2.132, 22.834], [7.005, 4.52, 20.49], [1.795, 9.22, 20.68], [3.512, 7.378, 22.837], [8.76, 4.616, 24.595], [8.819, 3.587, 21.023], [7.016, 7.376, 22.828], [1.801, 2.566, 19.247], [8.969, 7.626, 18.861], [9.955, 3.416, 16.164], [1.766, 1.805, 24.643], [3.515, 0.659, 24.218], [2.046, 0.418, 16.111], [8.758, 7.061, 24.655], [8.835, 7.92, 16.845], [0.47, 7.046, 15.28], [5.536, 6.833, 17.224], [3.518, 9.903, 22.636], [7.013, 5.91, 24.224], [8.761, 3.246, 23.122], [3.277, 6.768, 19.231], [5.283, 3.516, 20.969], [0.18, 3.874, 18.812], [0.376, 1.205, 19.433], [7.011, 0.661, 24.222], [8.762, 8.496, 23.119], [2.413, 1.917, 17.366], [1.76, 4.613, 24.596], [8.766, 9.869, 24.588], [5.483, 5.951, 20.188], [10.356, 8.889, 15.737], [1.762, 8.494, 23.119], [6.347, 10.114, 14.446], [7.127, 3.529, 18.748], [3.126, 4.132, 18.874], [5.26, 1.81, 24.65], [5.261, 3.249, 23.122], [5.265, 8.494, 23.121], [1.756, 7.055, 24.649], [7.013, 9.906, 22.639], [0.008, 5.909, 24.225], [7.033, 9.851, 20.525], [3.204, 1.456, 20.027], [1.763, 3.247, 23.12], [3.509, 5.908, 24.227], [8.485, 0.613, 20.055], [8.76, 1.809, 24.649], [7.013, 4.654, 22.64], [10.271, 10.211, 20.572], [7.049, 8.464, 18.998], [1.127, 5.118, 16.692], [1.532, 9.147, 17.088], [4.474, 4.473, 16.294], [1.825, 1.621, 14.399], [2.93, 6.723, 16.508], [10.454, 0.531, 16.143], [8.163, 1.523, 14.582], [1.559, 6.115, 20.889], [7.033, 7.562, 15.1], [1.482, 9.442, 14.478], [10.331, 9.067, 18.972], [10.202, 2.28, 14.485], [4.454, 4.085, 13.784], [4.977, 2.533, 18.311], [5.728, 5.122, 12.165], [2.374, 5.229, 14.134], [9.015, 2.163, 18.126], [8.645, 5.959, 19.972], [2.945, 0.091, 12.768], [2.328, 7.249, 14.04], [3.734, 9.168, 18.794]]}, "structure_after_r2SCAN": {"cell_angstrom": [10.5, 10.5, 30.0], "elements": "Si O O O O Si Si O O O Si O Si O O Si Si O Si Si O O O O O O O Si O O Si O O O O O O O Si O Si Si O O Si O Si O O O O Si O O O O Si O O O Si O O Si O O Si O O Si Si Si O Hf Hf O O O O O O O O Hf O Hf O O O O O Hf O Hf O Hf O O O O O Hf Hf O O Hf Hf O O O O O Hf Hf O O O O Hf Hf O O O O Hf Hf O O O O Hf Hf O O Hf Hf O Hf Hf O O O Hf O Ac O O O O O O O Ac O O Ce Ac Ac O O Ac O Ac Ce O", "tags": "000001011011011100101010101100101100001101100101011011011110000110100100221222121111112221212121122121112212111222111122122112111222222112212211111111111111111111111", "positions_angstrom": [[2.89, 8.423, 5.921], [7.888, 6.806, 6.269], [8.286, 2.009, 7.247], [9.665, 8.575, 5.773], [4.387, 8.602, 5.345], [5.598, 1.154, 14.917], [6.776, 9.222, 8.802], [4.207, 3.263, 10.004], [10.567, 4.187, 13.0], [8.072, 8.752, 7.938], [8.232, 0.442, 13.803], [9.96, 7.547, 10.165], [1.938, 3.24, 6.988], [7.366, 10.47, 9.647], [5.135, 7.014, 14.561], [9.303, 6.055, 9.99], [1.843, 8.073, 8.462], [3.144, 2.26, 6.508], [6.962, 6.144, 12.136], [1.388, 6.0, 6.463], [6.346, 2.067, 10.661], [4.971, 0.527, 5.756], [0.321, 10.107, 10.818], [1.742, 9.541, 5.564], [10.316, 4.882, 10.437], [8.966, 5.626, 8.457], [7.98, 5.991, 10.885], [4.718, 6.753, 16.119], [0.643, 9.047, 7.921], [0.4, 2.81, 6.684], [0.49, 1.092, 10.204], [2.182, 4.626, 6.225], [4.031, 8.41, 12.089], [5.139, 1.827, 13.498], [7.006, 9.18, 5.51], [5.868, 2.868, 6.2], [1.496, 6.551, 7.994], [10.315, 5.756, 6.165], [0.602, 8.456, 10.914], [5.967, 8.288, 9.89], [8.16, 8.385, 6.344], [6.89, 0.606, 11.058], [8.022, 0.536, 12.179], [10.125, 0.452, 6.293], [8.85, 5.644, 6.834], [2.147, 1.432, 10.176], [0.329, 9.528, 6.383], [1.984, 8.278, 10.022], [4.987, 1.571, 8.259], [10.432, 2.261, 11.201], [0.929, 7.989, 12.375], [9.874, 1.693, 7.265], [9.203, 9.692, 14.176], [5.628, 10.216, 11.588], [2.157, 7.042, 5.485], [6.689, 7.826, 12.296], [5.492, 8.556, 11.448], [2.022, 3.809, 11.224], [7.552, 5.793, 13.595], [5.635, 9.435, 7.675], [4.702, 1.822, 6.667], [6.578, 3.609, 8.561], [3.113, 8.473, 7.538], [0.396, 3.844, 11.502], [6.034, 2.313, 15.943], [1.97, 3.516, 8.573], [2.625, 3.028, 9.956], [10.328, 1.296, 8.75], [8.047, 4.34, 6.37], [5.561, 2.644, 9.373], [7.188, 3.207, 7.092], [5.518, 9.542, 6.062], [3.729, 3.005, 22.675], [0.228, 1.534, 24.068], [2.002, 8.621, 18.961], [7.224, 3.004, 22.68], [5.473, 5.492, 24.445], [5.479, 7.933, 24.496], [5.464, 9.469, 20.845], [5.48, 10.741, 24.441], [0.494, 7.186, 18.509], [4.331, 10.757, 15.408], [8.986, 9.468, 20.876], [3.985, 10.918, 20.374], [1.942, 4.413, 20.875], [10.723, 5.808, 20.304], [0.225, 5.532, 22.488], [0.223, 8.256, 22.683], [0.234, 10.783, 22.484], [5.794, 1.244, 19.629], [1.981, 10.738, 24.439], [5.367, 8.368, 18.854], [3.726, 5.533, 22.489], [3.697, 5.858, 20.337], [0.226, 3.007, 22.682], [7.241, 5.36, 20.334], [2.017, 9.904, 20.672], [3.727, 8.253, 22.685], [8.974, 5.492, 24.443], [9.037, 4.388, 20.853], [7.231, 8.252, 22.676], [2.04, 3.207, 19.178], [9.168, 8.329, 18.691], [10.359, 3.881, 16.155], [1.981, 2.68, 24.491], [3.729, 1.534, 24.066], [2.465, 0.742, 16.161], [8.972, 7.936, 24.503], [9.144, 8.438, 16.704], [0.722, 7.348, 15.144], [5.821, 7.622, 17.005], [3.733, 10.778, 22.484], [7.227, 6.786, 24.072], [8.975, 4.122, 22.97], [3.603, 7.348, 18.888], [5.414, 4.423, 20.806], [0.434, 4.537, 18.747], [0.611, 1.866, 19.28], [7.226, 1.536, 24.07], [8.976, 9.372, 22.968], [2.731, 2.348, 17.345], [1.974, 5.488, 24.444], [8.98, 10.745, 24.436], [5.751, 6.808, 20.03], [10.766, 9.239, 15.571], [1.976, 9.369, 22.967], [6.798, 10.529, 14.545], [7.285, 4.383, 18.608], [3.328, 4.766, 18.691], [5.474, 2.685, 24.498], [5.476, 4.124, 22.97], [5.48, 9.37, 22.969], [1.97, 7.931, 24.497], [7.227, 10.782, 22.487], [0.222, 6.784, 24.073], [7.239, 10.614, 20.361], [3.444, 2.225, 20.071], [1.977, 4.122, 22.968], [3.724, 6.784, 24.075], [8.705, 1.374, 19.952], [8.974, 2.685, 24.497], [7.228, 5.53, 22.488], [10.477, 10.915, 20.422], [7.28, 9.247, 18.82], [1.56, 5.621, 16.662], [1.764, 9.486, 17.065], [4.873, 5.154, 16.369], [2.279, 1.897, 14.399], [3.221, 7.319, 16.202], [10.877, 0.864, 15.95], [8.682, 1.867, 14.316], [1.892, 6.991, 20.602], [7.454, 7.839, 14.88], [1.976, 9.664, 14.392], [10.581, 9.676, 18.915], [10.687, 2.652, 14.534], [5.038, 4.356, 13.959], [5.201, 3.227, 18.093], [5.586, 5.391, 11.904], [2.735, 5.394, 14.205], [9.171, 2.987, 18.129], [8.813, 6.736, 19.876], [3.281, 0.404, 12.747], [2.578, 7.4, 13.817], [3.854, 9.834, 18.7]]}, "run_times": ["melt and quench of 2 cells with the learned potential PET-MAD, 64 runs (165 atoms): 2,107 to 7,137 s each on 4 vCPUs (AMD EPYC, Intel Xeon).", "r²SCAN relaxation, 128 runs (165 atoms): 450 to 18,720 s each on 16 vCPUs (AMD EPYC, Intel Xeon).", "HSE06 single point, 4 runs (165 atoms): 809 to 3,202 s each on 16 vCPUs (AMD EPYC, Intel Xeon)."]}